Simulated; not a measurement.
{"formula": "AgCu3O4", "space_group": "P4_2/m", "property": "altermagnetism and spin splitting", "method": {"name": "r²SCAN+U (U = 3 eV on Cu)", "program": "dft", "known_error": "Its classing of a given order agreed with a second analysis for all 137 antiferromagnets in our tests, so it is as sure as the calculated order and structure."}, "notes": ["The remaining notes are on the crystal's structure and ground state.", "r²SCAN+U can choose the wrong magnetic order, or give one to a crystal that really has none.", "Where Cu is beyond divalent, the gap and the moments can be false: r²SCAN with a U gave both to LaCuO₃, whose films are paramagnetic metals (Wang et al., arXiv:2504.07369, 2025)."], "caution": "The crystal's structure or ground state is in some doubt; see the notes after the results.", "values": {"is_altermagnet": false, "largest_spin_moment_within_a_sphere_μB": 0.65, "best_other_order_less_best_altermagnet_meV_per_magnetic_atom": -21}, "structure": {"cell": {"a": 5.633, "c": 5.497}, "sites": [["Ag", "2e", 0, 0, 0.25], ["Cu", "2c", 0, 0.5, 0], ["Cu", "4j", 0.4455, 0.2616, 0], ["O", "8k", 0.1958, 0.3331, 0.2381]], "relaxed_in": "r²SCAN+U (U = 3 eV on Cu)", "starting_structure": "a calculated one, made by putting other elements into a structure from the Materials Project or the Crystallography Open Database and relaxing it with the learned potential PET-OMat"}, "ground_state": {"method": "r²SCAN+U", "program": "dft", "energy_above_hull_meV_per_atom": 43, "magnetic_order": "antiferromagnetic"}, "notes_on_the_results": {"notes": ["In the calculated order, spins are parallel out to 2.75 Å, and opposed in half of the Cu1–Cu2 pairs at 2.85 Å and in all of the Cu2–Cu2 pairs at 3.01 Å. An element's sites are numbered as they come in the structure. The real crystal's pattern can be another.", "It isn't an altermagnet, since a translation takes one spin's atoms to the other's, which makes the two spins' bands the same at every k-point. Of the orders that were searched, the best altermagnet lies 21 meV per Cu higher. That compares the best order of each sort on the structure and k-points of the search's rougher runs, and so leaves out what each gains by relaxing.", "The remaining notes are on the crystal's structure and ground state.", "In its magnetic order, a distortion shifts atoms by up to 0.02 Å, which is averaged out in the structure that is given.", "The crystal has moments on Ag, which has no U, and in our tests on such compounds the gap in r²SCAN+U was typically a third of HSE06's."]}}